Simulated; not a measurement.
{"formula": "Zr2Se0.75S0.25", "space_group": "Pnnm", "property": "random alloy", "of": {"alloy": "Zr2Se1-xSx", "x": 0.25}, "method": {"name": "r²SCAN on a special quasirandom cell of 72 atoms, at 0 K and without the entropy of mixing", "program": "The DFT code, and icet 4.0 for the arrangement", "known_error": "We have no test on such alloys, and in our tests on eight alloys of two metals, the mixing energy missed the measured or fitted one by 17 meV per atom on average, and by 48 in Cu–Au."}, "notes": ["Neither end member was found to have moments, and the cell was calculated without spin.", "The distances are means over each shared site's 7 or 8 nearest atoms.", "S is spread evenly over 3 kinds of site, though real atoms may prefer one."], "structure": {"cell": {"a": 12.606, "b": 15.707, "c": 3.612}, "sites": [["Zr", "4g", 0.0322, 0.11, 0], ["Zr", "4g", 0.0853, 0.581, 0], ["Zr", "4g", 0.3006, 0.7041, 0], ["Zr", "4g", 0.3486, 0.4764, 0], ["Zr", "4g", 0.3776, 0.9227, 0], ["Zr", "4g", 0.4214, 0.2481, 0], [{"Se": 0.75, "S": 0.25}, "4g", 0.0771, 0.2926, 0], [{"Se": 0.75, "S": 0.25}, "4g", 0.1832, 0.849, 0], [{"Se": 0.75, "S": 0.25}, "4g", 0.2534, 0.0806, 0]], "relaxed_in": "r²SCAN", "starting_structure": "one between the relaxed Zr2Se and Zr2S, both begun in the structure of Zr2Se, which is a measured one from the Crystallography Open Database"}, "values": {"mixing_energy_meV_per_atom": 5.9, "interaction_parameter_eV_per_shared_site": 0.095, "formation_energy_eV_per_atom": -1.1, "density_g_per_cm3": 6.96, "volume_Å3_per_atom": 19.87, "volume_above_vegards_law_percent": 0.0, "mean_nearest_neighbour_distances_Å": {"Zr–Se": 2.78, "Zr–S": 2.73}}, "ground_state": {"method": "r²SCAN", "program": "dft", "energy_above_hull_meV_per_atom": 6}, "notes_on_the_results": {"notes": ["The mixing energy takes the end members on the cell's own k-points, and would be 6.0 meV per atom with them on their usual meshes. In our tests on small cells of metals, the k-points left errors of up to 4 meV per atom in the mixing energy.", "The structure is the supercell's average, in Zr2Se's symmetry, and the atoms lie up to 0.08 Å from its sites. A learned potential took the relaxation's first steps, and DFT finished it.", "The formation energy is relative to ω-Zr (lower in r²SCAN than its usual form), trigonal Se and orthorhombic S₈."]}, "run_times": {"this_property": ["The learned potential PET-MAD, first guess at the structure, which DFT may not use, 2 runs (36 atoms): 13 to 26 s each on 4 vCPUs (AMD EPYC).", "r²SCAN single point, 17 runs: from 19 s (36 atoms, 60 k-points, light settings) to 85 s (72 atoms, 36 k-points, spin-polarised, light settings) on 16 vCPUs, summing to 13 min.", "r²SCAN relaxation (36 atoms, 60 k-points, 5 steps): 36 s on 16 vCPUs (AMD EPYC).", "r²SCAN single point with band energies (36 atoms, 72 k-points, bands at 84 k-points): 68 s on 16 vCPUs (AMD EPYC).", "r²SCAN single point, 21 runs: from 17 s (36 atoms, 90 k-points, light settings) to 6.6 min (72 atoms, 72 k-points) on 16 vCPUs (Intel Xeon), summing to 25 min.", "r²SCAN relaxation, 2 runs: 55 s (36 atoms, 72 k-points, 5 steps) and 12 min (72 atoms, 36 k-points, 6 steps) on 16 vCPUs (Intel Xeon).", "r²SCAN single point with band energies (36 atoms, 84 k-points, bands at 97 k-points): 90 s on 16 vCPUs (Intel Xeon).", "The learned potential PET-MAD, relaxations of the shaken end members, with the choice of their supercell, 2 runs: 62 s (72 atoms) and 78 s (108 atoms) on 4 vCPUs (AMD EPYC).", "HSE06 single point with band energies, 2 runs (36 atoms, bands at 7 k-points): 1.7 min (24 k-points) and 3.1 min (12 k-points) on 32 vCPUs (Intel Xeon).", "icet and the learned potential PET-MAD, search for a special quasirandom structure, and its relaxation to start DFT from (72 atoms): 63 s on 4 vCPUs (AMD EPYC).", "Together these used 17 vCPU-hours.", "Its runs, timed or not, include those on its pure end members."]}}